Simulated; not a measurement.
{"formula": "CaPd3In6", "space_group": "P2_1/m", "property": "relaxed structure and formation energy", "method": {"name": "r²SCAN", "program": "dft", "known_error": "On alloys and other crystals with few anions or none in our tests, it missed measured formation enthalpies by 0.05 eV per atom and volumes by 1.5% on average. Its competing phases and elements may have used any of our builds. Put on one zero, their energies agreed within 0.13 meV per atom in nine of ten, but about one magnetic run in fifty ended in another state."}, "notes": ["A learned potential took the relaxation's first steps, and DFT finished it. No distortion of lower symmetry was looked for, except any that an order of spins or orbitals brings, so the crystal may be unstable against one.", "The hull is built from a list of measured and predicted phases of these elements, in the same method. Most of those were relaxed by a learned potential and then loosely by DFT, which in a few left the potential's cell as it was.", "In our tests the cohesive energies of 22 transition metals missed by 0.4 eV per atom on average, and a compound carries its elements' errors in proportion.", "The states at the Fermi level are averaged over about 0.1 eV.", "A label such as Pd1 counts that element's sites, in the structure's order.", "The formation energy is relative to fcc Ca, fcc Pd (ferromagnetic in r²SCAN, unlike the real metal; the moments lower that metal by about 10 meV per Pd atom) and tetragonal In.", "Our list of phases has no other structure of this formula, so none was compared."], "values": {"formation_energy_eV_per_atom": -0.513, "energy_above_hull_meV_per_atom": 71, "cohesive_energy_eV_per_atom": 3.39, "band_gap_eV": 0.0, "states_at_fermi_level_per_eV_per_atom": 0.35, "unenhanced_sommerfeld_coefficient_mJ_per_K2_per_mol_of_atoms": 0.83, "density_g_per_cm3": 7.97, "volume_Å3_per_atom": 21.83, "magnetic_order": "none", "dimensions_of_bonding": 3, "is_polar": false, "nearest_neighbours_Å": {"Pd–In": 2.66, "Ca–Pd": 3.17}, "neighbours": {"Ca": "5 Pd (2 at 3.17, 2 at 3.40 and 1 at 3.70 Å) and 11 In at 3.18 to 3.83 Å", "Pd1": "7 In at 2.69 to 2.87 Å and 2 Ca at 3.17 Å", "Pd2": "7 In at 2.66 to 2.81 Å", "Pd3": "8 In (7 at 2.74 to 2.99 and 1 at 3.47 Å) and 2 Ca at 3.40 Å", "In1": "4 Pd (1 at 2.76, 2 at 2.86 and 1 at 2.99 Å), 5 In (2 at 3.15, 2 at 3.18 and 1 at 3.41 Å) and 3 Ca at 3.38 Å", "In2": "4 Pd (1 at 2.68, 1 at 2.69 and 2 at 2.81 Å), 9 In at 3.08 to 3.63 Å and 1 Ca at 3.83 Å", "In3": "4 Pd (1 at 2.79, 2 at 2.84 and 1 at 3.47 Å), 6 In at 3.15 to 3.41 Å and 1 Ca at 3.55 Å", "In4": "3 Pd (2 at 2.67 and 1 at 2.77 Å), 4 In (1 at 3.08, 1 at 3.14 and 2 at 3.29 Å) and 2 Ca at 3.18 Å", "In5": "4 Pd (1 at 2.66, 1 at 2.74 and 2 at 2.82 Å), 4 In (1 at 3.16, 2 at 3.18 and 1 at 3.25 Å) and 1 Ca at 3.35 Å", "In6": "3 Pd (1 at 2.75 and 2 at 2.87 Å), 6 In at 3.14 to 3.18 Å and 3 Ca (2 at 3.46 and 1 at 3.47 Å)"}, "lowest_mixture_of_other_formulas": [{"formula": "Pd2In3", "space_group": "P-3m1", "share_of_atoms": 0.667, "formation_energy_eV_per_atom": -0.556, "structure_is_from": "the Materials Project"}, {"formula": "CaIn2", "space_group": "P6_3/mmc", "share_of_atoms": 0.2, "formation_energy_eV_per_atom": -0.594, "structure_is_from": "the Materials Project"}, {"formula": "CaPdIn2", "space_group": "Cmcm", "share_of_atoms": 0.133, "formation_energy_eV_per_atom": -0.715, "structure_is_from": "the Materials Project"}], "energy_above_that_mixture_meV_per_atom": 71}, "structure": {"cell": {"a": 9.258, "b": 4.478, "c": 10.55, "beta": 93.46}, "sites": [["Ca", "2e", 0.1071, 0.25, 0.2508], ["Pd", "2e", 0.1129, 0.25, 0.671], ["Pd", "2e", 0.5008, 0.25, 0.3362], ["Pd", "2e", 0.7645, 0.25, 0.9576], ["In", "2e", 0.0846, 0.25, 0.93], ["In", "2e", 0.3606, 0.25, 0.5511], ["In", "2e", 0.4231, 0.25, 0.0761], ["In", "2e", 0.6512, 0.25, 0.7091], ["In", "2e", 0.7454, 0.25, 0.2156], ["In", "2e", 0.8777, 0.25, 0.4992]], "relaxed_in": "r²SCAN", "before_relaxation": {"source": "a calculated one from the Alexandria database", "space_group": "P2_1/m", "cell": {"a": 9.594, "b": 4.474, "c": 10.509, "beta": 94.61}, "sites": [["Ca", "2e", 0.1008, 0.25, 0.2533], ["Pd", "2e", 0.1164, 0.25, 0.6715], ["Pd", "2e", 0.5014, 0.25, 0.3381], ["Pd", "2e", 0.7771, 0.25, 0.9513], ["In", "2e", 0.0843, 0.25, 0.9297], ["In", "2e", 0.3576, 0.25, 0.5508], ["In", "2e", 0.4116, 0.25, 0.0768], ["In", "2e", 0.6566, 0.25, 0.7011], ["In", "2e", 0.7363, 0.25, 0.2112], ["In", "2e", 0.8794, 0.25, 0.4984]]}}, "notes_on_the_results": {"notes": ["No lower state came from starting with parallel spins."]}, "run_times": {"relaxation_and_ground_state": ["The learned potential PET-MAD, first guess at the structure, which DFT may not use (20 atoms): 19 s on 4 vCPUs (Intel Xeon).", "r²SCAN single point (20 atoms, 24 k-points, spin-polarised): 39 s on 4 vCPUs (Intel Xeon).", "r²SCAN single point, 4 runs (20 atoms): from 11 s (84 k-points, light settings) to 40 s (216 k-points) on 16 vCPUs (Intel Xeon), summing to 1.7 min.", "r²SCAN relaxation (20 atoms, 100 k-points, 5 steps): 26 s on 16 vCPUs (Intel Xeon).", "r²SCAN single point with band energies (20 atoms, 108 k-points, bands at 164 k-points): 42 s on 16 vCPUs (Intel Xeon).", "Together these used 49 vCPU-minutes."]}}